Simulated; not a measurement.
{"subject": "Diffusion of Ca along the coincidence interface of Rh(111) with β-Si3N4(0001)", "series": ["Solutes and the host's own atoms diffusing along the coincidence interface of Rh(111) with β-Si3N4(0001), in which the moving element changes", "Diffusion of Ca along interfaces of Rh (fcc), in which the liner or cap changes"], "method": "Plane-wave PAW r²SCAN, at a cutoff of 510 eV, with no spin–orbit coupling, zero-point energy, tunnelling or entropy. The periodic cell has 293 sites and one defect, 13.4 Å from its images. Its size is fixed, as are the atoms at its second interface, 10.7 Å away through the Rh and 12.0 Å on the other side. The perfect crystal's cell has 108 sites, and meshes that are about as dense. A learned potential proposed the defect's forms and the hops between them, some of several atoms at once, from 4.4 Å into the Rh, where heights are negative, to 1.0 Å beyond the interface. The guest wasn't tried on the sites of the Si3N4 or inside that, where it may lie lower. An optimiser of ours then relaxed on r²SCAN's forces the forms that might be lowest, and the forms and saddles of the lowest routes, aiming at 0.03 eV/Å, on 2 k-points and with a Gaussian smearing of 0.25 eV. Those runs had no spin. It passed by those of the host's hops that the potential, corrected by the case's DFT results, put about 0.3 eV or more under their route's top. For some lesser hop it found only a path that stays under the route's top, and no saddle. Hops in which atoms pass from site to site in a ring round the cell were left out. Each relaxed hop was traced from end to end, in steps that move no atom by more than about 1 Å, so a short one may have no points but its ends and its top. No frequencies were calculated. Each energy is a single point on 19 k-points, with a search for lower electronic states, extrapolated from a smearing of 0.15 eV. There the program solves a few k-points and interpolates to the rest, and the search's trials take a coarser mesh. The other methods are such single points on r²SCAN's deciding structures, on 19 k-points, scaled to their own volume of Rh: PBEsol (480 eV, lengths × 0.9943) and RPBE (480 eV, lengths × 1.0142). Lengths, charges and moments are r²SCAN's. A route is a chain of hops that carries Ca on without end, at least partly along the named direction, and its migration barrier is its highest point over that defect's lowest form. A guest and its vacancy or extra atom travel together, within about half the cell's width, so routes on which they part are left out. Each activation energy counts from the lowest state in its own cell, so where the interface binds the mover it can have a higher one than the crystal and still carry more. An activation energy adds the cost of forming that defect from the lowest state of Ca in the same cell, with the host's atoms taken from or given to the perfect crystal.", "known_errors": "In random cases without a gap, a second search, twice as hard and on another potential, changed the easiest direction's value by 0.03 eV on average (2% of the mean value), and by over 0.1 eV in 4 of 32, and the other direction's by 0.02 eV on average (1% of the mean value), and by over 0.1 eV in 3 of 32. In tests, mostly of metals' grain boundaries, a new search in a cell of about twice the area changed the easiest direction's value by 0.15 eV on average (8% of the mean value), and by over 0.1 eV in 7 of 12, and the other direction's by 0.13 eV on average (6% of the mean value), and by over 0.1 eV in 3 of 11. One ordered boundary or interface at 0 K isn't a real one, which is more disordered and has many routes.", "lab_check": "This sort missed its lab check, of activation energies along wires' interfaces. Differences between liners or caps were off by 0.39 eV, or 128% of their measured size. Real liners and caps are often amorphous, and ours are crystals.", "clean_interface": {"method": "r²SCAN", "surface_cells_of_wire_and_partner": [25, 3], "angle_between_their_shortest_lattice_vectors_deg": 30.0, "wire_strain_percent": 0, "partner_principal_strains_percent": [2.0, 2.0], "wire_thickness_A": 10.7, "partner_thickness_A": 12.0, "wire_atoms_in_a_full_layer": 25, "wire_atoms_added_at_the_interface": 0, "wires_outer_layers": [{"atoms": 25, "spacing_from_the_partners_first_layer_A": 1.95}], "pairs_across_the_interface": {"Rh-N": {"shortest_A": 2.08, "within_2.56_A": {"pairs_per_nm2": 11.5, "mean_A": 2.2}}, "Rh-Si": {"shortest_A": 2.26, "within_3.04_A": {"pairs_per_nm2": 19.2, "mean_A": 2.67}}}, "work_of_separation_J_m2": 2.5, "work_of_parting_one_layer_within_the_wire_J_m2": 3.88, "found_by": "learned potentials' searches over translations and the number of the wire's atoms, with the lowest forms relaxed in r²SCAN. The orientation and termination were chosen, and the interface was kept sharp."}, "doubts": ["Some of these results are doubtful; see the notes after them."], "in_the_perfect_crystal": [{"defect": "Ca on a site", "searched": {"PET-MAD": {"starts": 5, "forms": 1}, "r²SCAN": {"forms": 1}}, "forms": [{"form": "A", "Ca": {"neighbours_A": {"Rh": [2.75, 2.75, 2.75, 2.75, 2.75, 2.75, 2.75, 2.75, 2.75, 2.75, 2.75, 2.75]}, "next_atom_beyond_those_A": 3.78, "Voronoi_volume_A3": 14.8, "from_the_nearest_Rh_site_A": 0.0, "Bader_charge_e": 1.2}, "over_the_lowest_form_eV": {"r²SCAN": 0.0}}], "lowest_form_over_the_lowest_state_of_Ca_here_eV": {"r²SCAN": 0.0, "PBEsol": 0.0, "RPBE": 0.0}}, {"defect": "Ca in place of Rh, with one Rh vacancy", "searched": {"PET-MAD": {"starts": 20, "forms": 5, "paths": 8}, "r²SCAN": {"forms": 2, "paths": 2}}, "forms": [{"form": "A", "Ca": {"neighbours_A": {"Rh": [2.66, 2.66, 2.66, 2.66, 2.77, 2.77, 2.9, 2.9, 2.9, 2.9, 3.04]}, "next_atom_beyond_those_A": 3.49, "Voronoi_volume_A3": 16.9, "from_the_nearest_Rh_site_A": 0.37, "Bader_charge_e": 1.24}, "emptiest_Rh_site_before_it_was_emptied": {"neighbours_A": {"Rh": [2.69, 2.69, 2.69, 2.69, 2.69, 2.69, 2.69, 2.69, 2.69, 2.69, 2.69, 2.69]}, "next_atom_beyond_those_A": 3.8, "Voronoi_volume_A3": 13.7}, "nearest_atom_to_that_site_now_A": 2.32, "Ca_to_that_A": 2.32, "over_the_lowest_form_eV": {"r²SCAN": 0.0}}, {"form": "B", "Ca": {"neighbours_A": {"Rh": [2.75, 2.75, 2.75, 2.75, 2.75, 2.76, 2.76, 2.76, 2.76, 2.77, 2.77, 2.77]}, "next_atom_beyond_those_A": 3.77, "Voronoi_volume_A3": 14.8, "from_the_nearest_Rh_site_A": 0.02, "Bader_charge_e": 1.2}, "emptiest_Rh_site_before_it_was_emptied": {"neighbours_A": {"Rh": [2.69, 2.69, 2.69, 2.69, 2.69, 2.69, 2.69, 2.69, 2.69, 2.69, 2.69, 2.69]}, "next_atom_beyond_those_A": 3.8, "Voronoi_volume_A3": 13.7}, "nearest_atom_to_that_site_now_A": 2.59, "Ca_to_that_A": 4.64, "over_the_lowest_form_eV": {"r²SCAN": 0.44}}], "lowest_form_over_the_lowest_state_of_Ca_here_eV": {"r²SCAN": 1.36, "PBEsol": 1.56, "RPBE": 1.24}, "main_hops": [{"hop": 1, "between_forms": ["A", "A"], "atoms_that_move_A": [["Ca", 1.96]], "Ca_at_the_top": {"neighbours_A": {"Rh": [2.53, 2.54, 2.54, 2.54]}, "next_atom_beyond_those_A": 3.0, "Voronoi_volume_A3": 18.2, "Bader_charge_e": 1.24}, "top_over_its_two_ends_eV": {"r²SCAN": [0.33, 0.33]}, "top_over_the_lowest_form_eV": {"r²SCAN": 0.33}}, {"hop": 2, "between_forms": ["A", "B"], "atoms_that_move_A": [["Rh", 2.55]], "Rh_at_the_top": {"neighbours_A": {"Rh": [2.45, 2.46, 2.48, 2.48]}, "next_atom_beyond_those_A": 2.88, "Voronoi_volume_A3": 17.2, "Bader_charge_e": 0.0}, "top_over_its_two_ends_eV": {"r²SCAN": [1.8, 1.36]}, "top_over_the_lowest_form_eV": {"r²SCAN": 1.8}}], "lowest_route_in_any_direction": {"hops_in_a_repeat": 7, "repeat_A": 2.69, "highest_hop": 2, "migration_barrier_eV": {"r²SCAN": 1.8, "PBEsol": 1.95, "RPBE": 1.67}}}, {"defect": "Ca as an interstitial, or on a site beside an interstitial Rh atom", "not_calculated": "The learned potential put this defect's forms, and any routes that it found, over 1 eV above another's."}], "at_the_interface": [{"defect": "Ca on a site", "searched": {"PET-MAD": {"starts": 34, "forms": 18}, "r²SCAN": {"forms": 2}}, "forms": [{"form": "A", "Ca": {"height_A": -0.16, "neighbours_A": {"N": [2.44, 2.48, 2.65, 3.04], "Rh": [2.74, 2.77, 2.85, 2.88, 3.07], "Si": [2.81, 2.91]}, "next_atom_beyond_those_A": 3.08, "Voronoi_volume_A3": 16.1, "from_the_nearest_Rh_site_A": 0.93, "Bader_charge_e": 1.37}, "over_the_lowest_form_eV": {"r²SCAN": 0.0}}, {"form": "B", "Ca": {"height_A": -0.15, "neighbours_A": {"N": [2.42, 2.68, 2.68, 2.68], "Rh": [2.75, 2.75, 2.75, 2.89, 2.89, 2.9], "Si": [3.07, 3.08, 3.08]}, "next_atom_beyond_those_A": 3.39, "Voronoi_volume_A3": 16.1, "from_the_nearest_Rh_site_A": 0.91, "Bader_charge_e": 1.37}, "over_the_lowest_form_eV": {"r²SCAN": 0.13}}], "lowest_form_over_the_lowest_state_of_Ca_here_eV": {"r²SCAN": 0.0, "PBEsol": 0.0, "RPBE": 0.0}}, {"defect": "Ca in place of Rh, with one Rh vacancy", "searched": {"PET-MAD": {"starts": 292, "forms": 234, "paths": 196}, "r²SCAN": {"forms": 16, "paths": 7, "further_tops_looked_at": 5}}, "forms": [{"form": "A", "Ca": {"height_A": -0.27, "neighbours_A": {"N": [2.38, 2.63, 2.7], "Rh": [2.68, 2.82, 3.05, 3.1], "Si": [3.0, 3.1]}, "next_atom_beyond_those_A": 3.19, "Voronoi_volume_A3": 19.4, "from_the_nearest_Rh_site_A": 1.05, "Bader_charge_e": 1.43}, "emptiest_Rh_site_before_it_was_emptied": {"height_A": -1.03, "neighbours_A": {"Rh": [2.61, 2.64, 2.66, 2.66, 2.69, 2.69, 2.69, 2.71, 2.72], "Si": [2.94], "N": [3.04, 3.05]}, "next_atom_beyond_those_A": 3.53, "Voronoi_volume_A3": 15.2}, "nearest_atom_to_that_site_now_A": 2.14, "Ca_to_that_A": 2.14, "over_the_lowest_form_eV": {"r²SCAN": 0.0}}, {"form": "B", "Ca": {"height_A": -0.26, "neighbours_A": {"N": [2.43, 2.53, 2.75, 3.07], "Rh": [2.74, 2.77, 2.82, 2.83], "Si": [3.06]}, "next_atom_beyond_those_A": 3.11, "Voronoi_volume_A3": 17.6, "from_the_nearest_Rh_site_A": 0.88, "Bader_charge_e": 1.39}, "emptiest_Rh_site_before_it_was_emptied": {"height_A": -0.85, "neighbours_A": {"N": [2.32, 2.78], "Si": [2.41, 2.8], "Rh": [2.55, 2.63, 2.66, 2.68, 2.71, 2.77, 2.85, 2.88, 2.94]}, "next_atom_beyond_those_A": 3.52, "Voronoi_volume_A3": 13.5}, "nearest_atom_to_that_site_now_A": 2.23, "Ca_to_that_A": 2.23, "over_the_lowest_form_eV": {"r²SCAN": 0.12}}, {"form": "C", "Ca": {"height_A": -0.67, "neighbours_A": {"N": [2.16]}, "next_atom_beyond_those_A": 2.77, "Voronoi_volume_A3": 17.9, "from_the_nearest_Rh_site_A": 0.26, "Bader_charge_e": 1.35}, "emptiest_Rh_site_before_it_was_emptied": {"height_A": -0.9, "neighbours_A": {"N": [2.47], "Si": [2.49], "Rh": [2.64, 2.64, 2.67, 2.71, 2.71, 2.73, 2.74, 2.78, 2.81]}, "next_atom_beyond_those_A": 3.33, "Voronoi_volume_A3": 15.0}, "nearest_atom_to_that_site_now_A": 2.51, "Ca_to_that_A": 2.58, "over_the_lowest_form_eV": {"r²SCAN": 1.77}}, {"form": "D", "Ca": {"height_A": -0.4, "neighbours_A": {"N": [2.28, 2.88], "Rh": [2.72, 2.75, 2.88, 2.98, 3.04], "Si": [2.73]}, "next_atom_beyond_those_A": 3.14, "Voronoi_volume_A3": 18.2, "from_the_nearest_Rh_site_A": 0.58, "Bader_charge_e": 1.38}, "emptiest_Rh_site_before_it_was_emptied": {"height_A": -0.9, "neighbours_A": {"N": [2.08]}, "next_atom_beyond_those_A": 2.64, "Voronoi_volume_A3": 14.3}, "nearest_atom_to_that_site_now_A": 2.28, "Ca_to_that_A": 2.64, "over_the_lowest_form_eV": {"r²SCAN": 2.24}}, {"form": "E", "Ca": {"height_A": -0.63, "neighbours_A": {"N": [2.21], "Rh": [2.63, 2.75, 2.82, 2.87, 2.94]}, "next_atom_beyond_those_A": 3.06, "Voronoi_volume_A3": 17.8, "from_the_nearest_Rh_site_A": 0.36, "Bader_charge_e": 1.33}, "emptiest_Rh_site_before_it_was_emptied": {"height_A": -1.17, "neighbours_A": {"Si": [2.26], "Rh": [2.57, 2.58, 2.63, 2.64, 2.65, 2.67, 2.67, 2.68, 2.88]}, "next_atom_beyond_those_A": 3.03, "Voronoi_volume_A3": 13.5}, "nearest_atom_to_that_site_now_A": 2.24, "Ca_to_that_A": 2.58, "over_the_lowest_form_eV": {"r²SCAN": 2.64}}], "lowest_form_over_the_lowest_state_of_Ca_here_eV": {"r²SCAN": 0.22, "PBEsol": 0.37, "RPBE": 0.11}, "main_hops": [{"hop": 1, "between_forms": ["C", "D"], "atoms_that_move_A": [["Ca", 2.53]], "Ca_at_the_top": {"height_A": -0.86, "neighbours_A": {"N": [2.15], "Rh": [2.51, 2.66, 2.73], "Si": [2.8]}, "next_atom_beyond_those_A": 3.05, "Voronoi_volume_A3": 19.5, "Bader_charge_e": 1.34}, "top_over_its_two_ends_eV": {"r²SCAN": [0.64, 0.18]}, "top_over_the_lowest_form_eV": {"r²SCAN": 2.41}}, {"hop": 2, "between_forms": ["one that isn't listed", "E"], "atoms_that_move_A": [["Rh", 2.44]], "Rh_at_the_top": {"height_A": -0.96, "neighbours_A": {"N": [2.15], "Si": [2.31, 2.62], "Rh": [2.49, 2.53, 2.61]}, "next_atom_beyond_those_A": 2.88, "Voronoi_volume_A3": 15.7, "Bader_charge_e": -0.21}, "top_over_the_lowest_form_eV": {"r²SCAN": 2.77}}, {"hop": 3, "between_forms": ["one that isn't listed", "one that isn't listed"], "atoms_that_move_A": [["Rh", 1.79], ["Rh", 1.01], ["Ca", 0.91]], "Ca_at_the_top": {"height_A": -0.36, "neighbours_A": {"N": [2.27, 2.71], "Rh": [2.73, 2.83, 2.86, 2.87, 2.93], "Si": [2.96]}, "next_atom_beyond_those_A": 3.2, "Voronoi_volume_A3": 17.4, "Bader_charge_e": 1.37}, "top_over_the_lowest_form_eV": {"r²SCAN": 2.83}}, {"hop": 4, "between_forms": ["C", "E"], "atoms_that_move_A": [["Rh", 2.89]], "Rh_at_the_top": {"height_A": -0.73, "neighbours_A": {"N": [2.2], "Rh": [2.61, 2.72, 2.78, 2.85, 2.88, 3.04, 3.05], "Si": [2.66, 3.07], "Ca": [2.72]}, "next_atom_beyond_those_A": 3.4, "Voronoi_volume_A3": 16.6, "Bader_charge_e": -0.01}, "top_over_its_two_ends_eV": {"r²SCAN": [1.06, 0.2]}, "top_over_the_lowest_form_eV": {"r²SCAN": 2.83}}], "lowest_route_along_[-101]": {"hops_in_a_repeat": 27, "repeat_A": {"[-101]": 6.72, "[1-21]": 11.64}, "highest_hop": 4, "migration_barrier_eV": {"r²SCAN": 2.83, "PBEsol": 2.62, "RPBE": 2.63}}, "lowest_route_along_[1-21]": {"hops_in_a_repeat": 27, "repeat_A": {"[-101]": 6.72, "[1-21]": 11.64}, "highest_hop": 4, "migration_barrier_eV": {"r²SCAN": 2.83, "PBEsol": 2.62, "RPBE": 2.63}}}, {"defect": "Ca as an interstitial, or on a site beside an interstitial Rh atom", "searched": {"PET-MAD": {"starts": 270, "forms": 114, "paths": 1034}, "r²SCAN": {"forms": 28, "paths": 14, "further_tops_looked_at": 23}}, "forms": [{"form": "A", "Ca": {"height_A": -0.16, "neighbours_A": {"N": [2.43, 2.63, 2.65, 2.66], "Rh": [2.75, 2.75, 2.77, 2.86, 2.86, 2.93], "Si": [3.04, 3.08, 3.1]}, "next_atom_beyond_those_A": 3.36, "Voronoi_volume_A3": 16.0, "from_the_nearest_Rh_site_A": 0.9, "Bader_charge_e": 1.37}, "Rh_atom_farthest_off_a_site": {"height_A": 0.98, "neighbours_A": {"N": [2.06, 2.19, 2.2]}, "next_atom_beyond_those_A": 2.44, "Voronoi_volume_A3": 14.2, "from_the_nearest_Rh_site_A": 2.42}, "Ca_to_that_A": 4.58, "host_atoms_well_off_their_sites": 2, "over_the_lowest_form_eV": {"r²SCAN": 0.0}}, {"form": "B", "Ca": {"height_A": 0.54, "neighbours_A": {"N": [2.16, 2.35, 2.36, 2.36], "Rh": [2.47, 2.47, 2.47], "Si": [2.69, 2.7, 2.7]}, "next_atom_beyond_those_A": 3.44, "Voronoi_volume_A3": 12.8, "from_the_nearest_Rh_site_A": 2.11, "Bader_charge_e": 1.28}, "over_the_lowest_form_eV": {"r²SCAN": 3.07}}, {"form": "C", "Ca": {"height_A": -0.66, "neighbours_A": {"N": [2.23]}, "next_atom_beyond_those_A": 2.75, "Voronoi_volume_A3": 16.5, "from_the_nearest_Rh_site_A": 0.28, "Bader_charge_e": 1.31}, "Rh_atom_farthest_off_a_site": {"height_A": 0.64, "neighbours_A": {"N": [2.07, 2.08, 2.17, 2.53], "Si": [2.31, 2.45], "Rh": [2.46, 2.47]}, "next_atom_beyond_those_A": 2.61, "Voronoi_volume_A3": 10.9, "from_the_nearest_Rh_site_A": 2.07}, "Ca_to_that_A": 2.91, "host_atoms_well_off_their_sites": 1, "over_the_lowest_form_eV": {"r²SCAN": 3.24}}], "lowest_form_over_the_lowest_state_of_Ca_here_eV": {"r²SCAN": 0.63, "PBEsol": 0.53, "RPBE": 0.65}, "main_hops": [{"hop": 1, "between_forms": ["C", "B"], "atoms_that_move_A": [["Rh", 2.93], ["Rh", 2.41], ["Ca", 1.85]], "Ca_at_the_top": {"height_A": 0.15, "neighbours_A": {"N": [2.22, 2.46], "Rh": [2.5]}, "next_atom_beyond_those_A": 2.76, "Voronoi_volume_A3": 15.7, "Bader_charge_e": 1.33}, "top_over_its_two_ends_eV": {"r²SCAN": [1.86, 2.02]}, "top_over_the_lowest_form_eV": {"r²SCAN": 5.1}}], "lowest_route_along_[-101]": {"hops_in_a_repeat": 10, "repeat_A": {"[-101]": 6.72, "[1-21]": 11.64}, "highest_hop": 1, "migration_barrier_eV": {"r²SCAN": 5.1, "PBEsol": 5.65, "RPBE": 4.45}}, "lowest_route_along_[1-21]": {"hops_in_a_repeat": 10, "repeat_A": {"[-101]": 6.72, "[1-21]": 11.64}, "highest_hop": 1, "migration_barrier_eV": {"r²SCAN": 5.1, "PBEsol": 5.65, "RPBE": 4.45}}}], "result": {"in the perfect crystal": {"carried_in_r²SCAN_by": "Ca in place of Rh, with one Rh vacancy", "activation_energy_eV": {"r²SCAN": 3.16, "PBEsol": 3.51, "RPBE": 2.91}}, "along [-101]": {"carried_in_r²SCAN_by": "Ca in place of Rh, with one Rh vacancy", "activation_energy_eV": {"r²SCAN": 3.05, "PBEsol": 2.99, "RPBE": 2.75}}, "along [1-21]": {"carried_in_r²SCAN_by": "Ca in place of Rh, with one Rh vacancy", "activation_energy_eV": {"r²SCAN": 3.05, "PBEsol": 2.99, "RPBE": 2.75}}, "segregation_energy_eV_negative_if_bound": {"r²SCAN": -2.75, "PBEsol": -2.74, "RPBE": -2.53}, "easiest_top_over_the_lowest_state_in_the_perfect_crystal_eV": {"r²SCAN": 0.3, "PBEsol": 0.25, "RPBE": 0.22}, "easiest_direction_less_the_perfect_crystal_eV": {"r²SCAN": -0.11, "PBEsol": -0.52, "RPBE": -0.16}, "agreement": "The methods agree on the sign. In r²SCAN, PBEsol and RPBE the activation energy is lower along the interface. They span 0.41 eV, or 79% of the largest.", "with_the_segregation_energy_counted": {"about": "That difference plus the segregation energy is the change in the activation energy of the flux of Ca, while it's dilute and in equilibrium with the perfect crystal. A strongly bound one soon fills its sites, and then gains less.", "easiest_direction_less_the_perfect_crystal_eV": {"r²SCAN": -2.86, "PBEsol": -3.26, "RPBE": -2.69}, "agreement": "The methods agree on the sign. In r²SCAN, PBEsol and RPBE that flux has a lower activation energy along the interface. They span 0.57 eV, or 17% of the largest."}, "log10_rates": {"about": "The common logarithm of (kT/h) exp(−E/kT), per second, with that activation energy as E. The prefactor is assumed, and entropies and correlation are left out, so it may be off by a few powers of ten.", "at_100_C": {"easiest direction": {"r²SCAN": -28.3, "PBEsol": -27.5, "RPBE": -24.3, "spread": 4.0}, "perfect crystal": {"r²SCAN": -29.8, "PBEsol": -34.5, "RPBE": -26.4, "spread": 8.1}}, "at_400_C": {"easiest direction": {"r²SCAN": -9.7, "PBEsol": -9.2, "RPBE": -7.4, "spread": 2.3}, "perfect crystal": {"r²SCAN": -10.5, "PBEsol": -13.1, "RPBE": -8.6, "spread": 4.5}}}}, "structures": {"of": "Ca in place of Rh, with one Rh vacancy, at the interface, relaxed in r²SCAN", "cell_A": [[13.4368, 0.0, 0.0], [-6.7184, 11.6366, 0.0], [0.0, 0.0, 22.7301]], "interface_at_z_A": 11.37, "symbols": "Si Si Si N N N N Si Si Si N N N N Si Si Si N N N N Si Si Si N N N N Si Si Si N N N N Si Si Si N N N N Rh Rh Rh Rh Rh Rh Rh Rh Rh Rh Rh Rh Rh Rh Rh Rh Rh Rh Rh Rh Rh Rh Rh Rh Rh Si Si Si N N N N Si Si Si N N N N Si Si Si N N N N Si Si Si N N N N Si Si Si N N N N Si Si Si N N N N Si Si Si N N N N Si Si Si N N N N Si Si Si N N N N Si Si Si N N N N Si Si Si N N N N Si Si Si N N N N Si Si Si N N N N Si Si Si N N N N Si Si Si N N N N Si Si Si N N N N Si Si Si N N N N Si Si Si N N N N Rh Rh Rh Rh Rh Rh Rh Rh Rh Rh Rh Rh Rh Rh Rh Rh Rh Rh Rh Rh Rh Rh Rh Rh Rh Rh Rh Rh Rh Rh Rh Rh Rh Rh Rh Rh Rh Rh Rh Rh Rh Rh Rh Rh Rh Rh Rh Rh Rh Rh Rh Rh Rh Rh Rh Rh Rh Rh Rh Rh Rh Rh Rh Rh Rh Rh Rh Rh Rh Rh Rh Rh Rh Rh Rh Rh Rh Rh Rh Rh Rh Rh Rh Rh Rh Rh Rh Rh Rh Rh Rh Rh Rh Rh Rh Rh Rh Rh Ca", "lowest_form_A": [[5.54, 6.32, 21.01], [5.15, 9.35, 21.0], [2.75, 7.55, 20.96], [4.5, 7.74, 21.07], [11.21, 1.06, 20.9], [6.91, 1.42, 20.9], [2.03, 9.16, 20.9], [-1.2, 10.26, 21.0], [5.16, 1.6, 20.96], [-4.02, 11.43, 21.01], [-2.27, 11.63, 21.07], [4.49, 4.95, 20.89], [0.19, 5.29, 20.89], [2.04, 1.4, 20.89], [-1.2, 2.49, 20.96], [-1.53, 5.52, 21.01], [9.48, 3.67, 21.0], [-2.23, 3.91, 21.07], [-2.25, 8.87, 20.9], [6.88, 9.14, 20.9], [8.8, 5.27, 20.9], [7.87, 1.4, 22.33], [1.57, 10.0, 22.33], [10.71, 0.25, 22.33], [8.96, 0.0, 22.29], [2.17, 6.68, 22.28], [6.59, 6.1, 22.42], [4.6, 10.22, 22.42], [1.18, 5.32, 22.3], [1.52, 2.25, 22.3], [4.01, 4.08, 22.3], [2.24, 3.88, 22.2], [-4.73, 10.64, 22.42], [-0.17, 10.3, 22.42], [4.7, 2.54, 22.28], [7.78, 9.15, 22.37], [8.34, 6.04, 22.37], [-2.68, 8.09, 22.37], [-4.48, 7.76, 22.28], [9.01, 2.75, 22.42], [-0.16, 2.42, 22.28], [-1.86, 6.54, 22.42], [-5.71, 11.63, 1.37], [-0.47, 2.35, 1.54], [-1.8, 4.59, 1.66], [-3.11, 6.84, 1.65], [-4.36, 9.4, 1.65], [3.65, 0.03, 1.66], [2.27, 2.32, 1.72], [0.87, 4.64, 1.72], [-0.51, 6.89, 1.37], [-1.77, 9.26, 1.48], [-0.43, 11.61, 1.4], [4.92, 2.31, 1.54], [3.58, 4.69, 1.72], [2.26, 6.99, 1.54], [0.9, 9.22, 1.62], [8.96, 0.0, 1.68], [7.53, 2.38, 1.62], [6.22, 4.76, 1.37], [4.87, 7.02, 1.66], [3.6, 9.34, 1.4], [11.73, 0.05, 1.62], [10.27, 2.33, 1.4], [8.9, 4.66, 1.48], [7.47, 7.04, 1.65], [6.3, 9.36, 1.48], [5.57, 6.36, 12.31], [5.22, 9.51, 12.31], [2.79, 7.56, 12.35], [4.57, 7.85, 12.38], [11.2, 1.21, 12.38], [6.82, 1.35, 12.36], [2.1, 9.14, 12.35], [-1.22, 10.03, 12.35], [5.12, 1.54, 12.36], [-4.03, 11.39, 12.31], [-2.24, 11.5, 12.39], [4.47, 5.01, 12.27], [0.13, 5.29, 12.28], [2.08, 1.39, 12.28], [-1.22, 2.57, 12.35], [-1.59, 5.57, 12.32], [9.3, 3.75, 12.33], [11.07, 3.96, 12.38], [-2.29, 8.72, 12.33], [6.94, 9.33, 12.26], [8.66, 5.34, 12.31], [7.86, 1.44, 13.7], [1.55, 9.99, 13.72], [10.68, 0.25, 13.67], [8.92, 0.01, 13.58], [2.23, 6.7, 13.75], [6.48, 6.36, 13.78], [4.7, 10.3, 13.76], [1.18, 5.29, 13.67], [1.54, 2.3, 13.67], [3.96, 4.09, 13.67], [2.23, 3.9, 13.59], [-4.5, 10.6, 13.78], [-0.2, 10.13, 13.75], [4.65, 2.48, 13.75], [7.91, 9.22, 13.7], [8.2, 6.19, 13.73], [-2.8, 7.92, 13.75], [-4.53, 7.78, 13.7], [8.87, 2.86, 13.75], [-0.19, 2.51, 13.76], [-2.06, 6.36, 13.8], [5.49, 6.35, 15.19], [5.17, 9.39, 15.18], [2.72, 7.57, 15.19], [4.46, 7.78, 15.16], [11.17, 1.05, 15.16], [6.92, 1.44, 15.18], [2.01, 9.18, 15.19], [-1.22, 10.21, 15.18], [5.18, 1.62, 15.18], [-4.0, 11.47, 15.19], [4.47, 0.01, 15.16], [4.47, 4.92, 15.15], [0.21, 5.32, 15.15], [2.0, 1.43, 15.15], [-1.21, 2.46, 15.18], [-1.54, 5.49, 15.2], [9.43, 3.71, 15.18], [11.18, 3.88, 15.16], [-2.26, 8.79, 15.18], [6.92, 9.21, 15.16], [8.7, 5.31, 15.17], [7.91, 1.43, 16.61], [1.52, 10.04, 16.61], [10.69, 0.2, 16.6], [8.94, 0.01, 16.58], [2.22, 6.73, 16.62], [6.48, 6.33, 16.63], [4.7, 10.23, 16.63], [1.19, 5.3, 16.59], [1.52, 2.28, 16.59], [3.97, 4.08, 16.59], [2.23, 3.89, 16.58], [-4.5, 10.62, 16.63], [-0.23, 10.2, 16.63], [4.7, 2.47, 16.62], [7.9, 9.19, 16.6], [8.23, 6.16, 16.61], [-2.75, 7.95, 16.62], [-4.5, 7.77, 16.61], [8.93, 2.86, 16.62], [-0.23, 2.45, 16.62], [-2.02, 6.35, 16.64], [5.51, 6.34, 18.09], [5.18, 9.37, 18.07], [2.72, 7.57, 18.06], [4.47, 7.76, 18.09], [11.2, 1.03, 18.05], [6.93, 1.44, 18.05], [1.99, 9.18, 18.05], [-1.21, 10.22, 18.08], [5.18, 1.61, 18.06], [-4.0, 11.45, 18.08], [4.47, 0.0, 18.09], [4.49, 4.91, 18.04], [0.21, 5.32, 18.04], [1.99, 1.42, 18.04], [-1.21, 2.46, 18.06], [-1.54, 5.5, 18.09], [9.44, 3.69, 18.08], [-2.25, 3.89, 18.09], [-2.23, 8.8, 18.06], [6.93, 9.2, 18.05], [8.71, 5.29, 18.05], [7.92, 1.43, 19.48], [1.52, 10.03, 19.48], [10.7, 0.19, 19.48], [8.95, 0.0, 19.5], [2.23, 6.73, 19.49], [6.5, 6.32, 19.53], [4.69, 10.22, 19.52], [1.2, 5.31, 19.48], [1.52, 2.27, 19.48], [3.99, 4.07, 19.48], [2.24, 3.88, 19.49], [-4.51, 10.6, 19.53], [-0.23, 10.22, 19.52], [4.7, 2.46, 19.5], [7.9, 9.18, 19.49], [8.25, 6.15, 19.5], [-2.74, 7.96, 19.5], [-4.49, 7.76, 19.52], [8.96, 2.85, 19.52], [-0.23, 2.45, 19.49], [-2.01, 6.36, 19.54], [-4.47, 10.87, 3.79], [0.89, 1.53, 3.76], [-0.48, 3.83, 3.83], [-1.78, 6.19, 3.79], [-3.1, 8.52, 3.75], [-1.76, 10.86, 3.8], [3.64, 1.54, 3.82], [2.23, 3.87, 3.86], [0.88, 6.23, 3.77], [-0.45, 8.52, 3.8], [0.89, 10.85, 3.8], [6.29, 1.52, 3.68], [4.96, 3.87, 3.77], [3.56, 6.24, 3.82], [2.26, 8.56, 3.69], [3.6, 10.85, 3.79], [8.96, 1.56, 3.8], [7.61, 3.88, 3.8], [6.26, 6.2, 3.79], [4.92, 8.54, 3.79], [6.29, 10.86, 3.8], [11.62, 1.54, 3.69], [10.29, 3.85, 3.8], [8.93, 6.18, 3.75], [7.62, 8.57, 3.75], [-3.12, 10.08, 5.97], [2.24, 0.79, 5.95], [0.88, 3.1, 6.01], [-0.43, 5.44, 5.95], [-1.78, 7.75, 5.97], [-0.44, 10.09, 6.0], [4.96, 0.79, 5.98], [3.58, 3.09, 5.99], [2.26, 5.44, 6.0], [0.91, 7.76, 5.96], [2.24, 10.07, 5.96], [7.64, 0.78, 5.97], [6.28, 3.08, 5.97], [4.93, 5.4, 5.94], [3.58, 7.76, 5.97], [4.95, 10.07, 5.98], [10.33, 0.77, 5.94], [8.98, 3.1, 6.0], [7.62, 5.42, 5.96], [6.29, 7.76, 5.96], [-5.8, 10.09, 5.97], [12.99, 0.78, 5.97], [11.65, 3.07, 5.99], [10.3, 5.42, 5.97], [-4.47, 7.75, 5.89], [-1.79, 9.35, 8.19], [3.59, 0.02, 8.1], [2.24, 2.32, 8.16], [0.9, 4.67, 8.15], [-0.42, 7.0, 8.13], [0.87, 9.34, 8.18], [6.33, 0.04, 8.18], [4.91, 2.34, 8.22], [3.6, 4.64, 8.14], [2.24, 6.96, 8.25], [3.57, 9.26, 8.13], [9.01, -0.02, 8.15], [7.69, 2.31, 8.22], [6.29, 4.61, 8.13], [4.95, 6.92, 8.09], [6.29, 9.26, 8.17], [4.98, 11.6, 8.16], [10.33, 2.28, 8.19], [9.0, 4.64, 8.19], [7.67, 6.99, 8.13], [-4.45, 9.25, 8.14], [0.89, 0.0, 8.14], [-0.43, 2.32, 8.28], [-1.74, 4.66, 8.1], [-3.16, 6.99, 8.13], [-0.47, 8.61, 10.38], [-1.78, 11.01, 10.31], [3.52, 1.7, 10.5], [2.23, 3.88, 10.28], [0.81, 6.22, 10.51], [2.16, 8.58, 10.3], [6.23, 1.75, 10.29], [4.93, 3.98, 10.5], [3.44, 6.11, 10.5], [4.86, 8.32, 10.28], [3.8, 10.68, 10.23], [7.73, 3.85, 10.42], [6.38, 6.16, 10.2], [7.62, 8.48, 10.46], [6.39, 10.78, 10.5], [11.6, 1.38, 10.35], [10.45, 3.83, 10.29], [9.0, 6.19, 10.46], [-3.12, 8.56, 10.46], [-4.47, 10.81, 10.18], [0.92, 1.48, 10.51], [-0.31, 3.82, 10.5], [-1.81, 6.27, 10.19], [1.37, 11.42, 11.1]], "top_of_the_easiest_route_A": [[5.54, 6.32, 21.01], [5.15, 9.35, 21.0], [2.75, 7.55, 20.96], [4.5, 7.74, 21.07], [11.21, 1.06, 20.9], [6.91, 1.42, 20.9], [2.03, 9.16, 20.9], [-1.2, 10.26, 21.0], [5.16, 1.6, 20.96], [-4.02, 11.43, 21.01], [-2.27, 11.63, 21.07], [4.49, 4.95, 20.89], [0.19, 5.29, 20.89], [2.04, 1.4, 20.89], [-1.2, 2.49, 20.96], [-1.53, 5.52, 21.01], [9.48, 3.67, 21.0], [-2.23, 3.91, 21.07], [-2.25, 8.87, 20.9], [6.88, 9.14, 20.9], [8.8, 5.27, 20.9], [7.87, 1.4, 22.33], [1.57, 10.0, 22.33], [10.71, 0.25, 22.33], [8.96, 0.0, 22.29], [2.17, 6.68, 22.28], [6.59, 6.1, 22.42], [4.6, 10.22, 22.42], [1.18, 5.32, 22.3], [1.52, 2.25, 22.3], [4.01, 4.08, 22.3], [2.24, 3.88, 22.2], [-4.73, 10.64, 22.42], [-0.17, 10.3, 22.42], [4.7, 2.54, 22.28], [7.78, 9.15, 22.37], [8.34, 6.04, 22.37], [-2.68, 8.09, 22.37], [-4.48, 7.76, 22.28], [9.01, 2.75, 22.42], [-0.16, 2.42, 22.28], [-1.86, 6.54, 22.42], [-5.71, 11.63, 1.37], [-0.47, 2.35, 1.54], [-1.8, 4.59, 1.66], [-3.11, 6.84, 1.65], [-4.36, 9.4, 1.65], [3.65, 0.03, 1.66], [2.27, 2.32, 1.72], [0.87, 4.64, 1.72], [-0.51, 6.89, 1.37], [-1.77, 9.26, 1.48], [-0.43, 11.61, 1.4], [4.92, 2.31, 1.54], [3.58, 4.69, 1.72], [2.26, 6.99, 1.54], [0.9, 9.22, 1.62], [8.96, 0.0, 1.68], [7.53, 2.38, 1.62], [6.22, 4.76, 1.37], [4.87, 7.02, 1.66], [3.6, 9.34, 1.4], [11.73, 0.05, 1.62], [10.27, 2.33, 1.4], [8.9, 4.66, 1.48], [7.47, 7.04, 1.65], [6.3, 9.36, 1.48], [5.52, 6.36, 12.3], [5.05, 9.55, 12.35], [2.73, 7.47, 12.35], [4.51, 7.83, 12.38], [11.07, 1.22, 12.37], [6.65, 1.36, 12.41], [2.04, 9.03, 12.38], [-1.29, 10.05, 12.31], [4.97, 1.55, 12.35], [-4.21, 11.36, 12.24], [-2.41, 11.48, 12.27], [4.45, 4.97, 12.27], [0.09, 5.26, 12.28], [1.97, 1.35, 12.26], [-1.29, 2.57, 12.38], [-1.64, 5.57, 12.32], [9.26, 3.67, 12.32], [11.02, 3.95, 12.39], [-2.37, 8.75, 12.32], [6.75, 9.54, 12.44], [8.6, 5.26, 12.26], [7.78, 1.39, 13.68], [1.48, 10.0, 13.65], [10.57, 0.26, 13.7], [8.84, 0.0, 13.61], [2.2, 6.63, 13.77], [6.43, 6.34, 13.77], [4.53, 10.3, 13.82], [1.13, 5.25, 13.68], [1.48, 2.26, 13.66], [3.89, 4.08, 13.67], [2.16, 3.86, 13.58], [-4.56, 10.59, 13.77], [-0.28, 10.14, 13.72], [4.54, 2.46, 13.76], [7.77, 9.26, 13.77], [8.14, 6.16, 13.68], [-2.88, 7.94, 13.71], [-4.65, 7.79, 13.57], [8.8, 2.83, 13.75], [-0.26, 2.48, 13.76], [-2.14, 6.37, 13.78], [5.43, 6.34, 15.19], [5.08, 9.39, 15.21], [2.65, 7.57, 15.17], [4.4, 7.77, 15.16], [11.11, 1.06, 15.18], [6.86, 1.43, 15.18], [1.92, 9.16, 15.15], [-1.27, 10.2, 15.16], [5.12, 1.61, 15.18], [-4.04, 11.46, 15.17], [4.42, -0.0, 15.14], [4.42, 4.9, 15.14], [0.16, 5.31, 15.15], [1.94, 1.42, 15.14], [-1.27, 2.46, 15.19], [-1.6, 5.49, 15.19], [9.37, 3.69, 15.17], [11.12, 3.88, 15.15], [-2.33, 8.79, 15.16], [6.84, 9.22, 15.22], [8.66, 5.31, 15.14], [7.86, 1.42, 16.6], [1.47, 10.02, 16.58], [10.64, 0.2, 16.61], [8.89, 0.0, 16.59], [2.17, 6.73, 16.62], [6.44, 6.32, 16.62], [4.64, 10.23, 16.66], [1.14, 5.3, 16.59], [1.48, 2.27, 16.59], [3.94, 4.07, 16.6], [2.18, 3.88, 16.57], [-4.54, 10.61, 16.62], [-0.28, 10.19, 16.6], [4.66, 2.46, 16.62], [7.86, 9.19, 16.63], [8.19, 6.15, 16.6], [-2.79, 7.95, 16.61], [-4.54, 7.76, 16.59], [8.88, 2.86, 16.62], [-0.27, 2.44, 16.61], [-2.06, 6.35, 16.64], [5.49, 6.34, 18.08], [5.15, 9.37, 18.09], [2.7, 7.57, 18.05], [4.45, 7.76, 18.09], [11.17, 1.03, 18.05], [6.91, 1.44, 18.05], [1.96, 9.17, 18.03], [-1.24, 10.22, 18.07], [5.15, 1.61, 18.06], [-4.02, 11.44, 18.08], [4.44, 0.0, 18.08], [4.46, 4.91, 18.04], [0.18, 5.32, 18.05], [1.97, 1.41, 18.03], [-1.24, 2.46, 18.07], [-1.57, 5.5, 18.09], [9.41, 3.69, 18.07], [-2.28, 3.88, 18.08], [-2.26, 8.79, 18.05], [6.9, 9.2, 18.07], [8.69, 5.3, 18.04], [7.91, 1.43, 19.48], [1.5, 10.03, 19.48], [10.69, 0.19, 19.49], [8.94, 0.0, 19.51], [2.22, 6.73, 19.49], [6.49, 6.32, 19.52], [4.68, 10.22, 19.54], [1.18, 5.31, 19.47], [1.51, 2.27, 19.47], [3.98, 4.07, 19.48], [2.22, 3.88, 19.49], [-4.52, 10.6, 19.53], [-0.24, 10.22, 19.51], [4.69, 2.46, 19.5], [7.9, 9.18, 19.5], [8.24, 6.14, 19.49], [-2.75, 7.96, 19.5], [-4.5, 7.76, 19.51], [8.94, 2.85, 19.52], [-0.24, 2.45, 19.49], [-2.02, 6.36, 19.54], [-4.45, 10.87, 3.81], [0.91, 1.53, 3.77], [-0.44, 3.83, 3.82], [-1.76, 6.19, 3.79], [-3.08, 8.52, 3.75], [-1.75, 10.86, 3.8], [3.66, 1.55, 3.82], [2.27, 3.87, 3.87], [0.91, 6.22, 3.76], [-0.42, 8.51, 3.8], [0.92, 10.85, 3.79], [6.31, 1.53, 3.71], [4.98, 3.88, 3.75], [3.59, 6.25, 3.83], [2.28, 8.56, 3.68], [3.63, 10.85, 3.8], [8.99, 1.55, 3.79], [7.64, 3.89, 3.81], [6.28, 6.21, 3.8], [4.95, 8.54, 3.8], [6.32, 10.86, 3.81], [11.66, 1.54, 3.7], [10.32, 3.85, 3.8], [8.95, 6.19, 3.76], [7.64, 8.57, 3.76], [-3.08, 10.09, 5.96], [2.28, 0.78, 5.96], [0.92, 3.1, 6.01], [-0.38, 5.43, 5.95], [-1.74, 7.75, 5.96], [-0.4, 10.09, 5.96], [5.0, 0.78, 5.98], [3.64, 3.08, 6.01], [2.3, 5.44, 6.01], [0.96, 7.76, 5.96], [2.28, 10.08, 5.95], [7.67, 0.78, 5.95], [6.32, 3.07, 5.98], [4.97, 5.41, 5.95], [3.62, 7.77, 5.99], [4.99, 10.08, 5.98], [10.37, 0.75, 5.95], [9.01, 3.09, 5.99], [7.65, 5.42, 5.96], [6.33, 7.77, 5.98], [-5.76, 10.09, 6.02], [13.04, 0.76, 6.01], [11.69, 3.06, 5.98], [10.34, 5.42, 5.96], [-4.43, 7.76, 5.91], [-1.74, 9.34, 8.15], [3.6, 0.01, 8.13], [2.28, 2.31, 8.15], [0.96, 4.66, 8.17], [-0.36, 6.99, 8.12], [0.94, 9.32, 8.12], [6.36, 0.03, 8.15], [5.0, 2.33, 8.24], [3.65, 4.64, 8.15], [2.29, 6.96, 8.26], [3.65, 9.3, 8.17], [9.06, -0.01, 8.14], [7.73, 2.35, 8.23], [6.33, 4.6, 8.11], [4.99, 6.94, 8.11], [6.37, 9.28, 8.24], [5.02, 11.57, 8.19], [10.4, 2.29, 8.14], [9.04, 4.64, 8.15], [7.7, 6.97, 8.12], [-4.4, 9.3, 8.16], [0.96, -0.05, 8.24], [-0.37, 2.31, 8.27], [-1.7, 4.65, 8.09], [-3.12, 7.0, 8.15], [-0.33, 8.59, 10.36], [-1.75, 10.98, 10.26], [3.66, 1.66, 10.38], [2.31, 3.86, 10.29], [0.88, 6.22, 10.56], [2.21, 8.62, 10.33], [1.0, 10.9, 10.28], [6.48, 1.56, 10.38], [5.03, 3.9, 10.54], [3.54, 6.07, 10.49], [4.87, 8.36, 10.29], [3.8, 10.77, 10.44], [9.13, 1.52, 10.38], [7.73, 3.87, 10.46], [6.34, 6.14, 10.19], [11.79, 1.41, 10.38], [10.56, 3.79, 10.3], [9.12, 6.05, 10.38], [-2.91, 8.52, 10.35], [-6.77, 10.79, 10.64], [1.05, 1.51, 10.42], [-0.23, 3.83, 10.55], [-1.73, 6.24, 10.17], [7.93, 8.39, 10.9]]}, "notes_on_the_results": {"doubts": ["For Ca as an interstitial, or on a site beside an interstitial Rh atom, at the interface: it probably lies lower just beyond the searched zone, so it may not stay at the interface."]}, "run_times": ["search for forms and paths on the learned potential PET-MAD, 39 runs (107 to 294 atoms): 2 to 8,150 s each on 8 vCPUs (AMD EPYC, AMD EPYC 9755, Intel Xeon).", "search for forms and paths on the learned potential PET-MAD, 3 runs (292 to 294 atoms): 140 to 29,932 s each on 16 vCPUs (AMD EPYC, AMD EPYC 9755).", "force constants on the learned potential PET-MAD, from which DFT's optimiser starts, 28 runs (292 to 294 atoms): 133 to 843 s each on 8 vCPUs (AMD EPYC, AMD EPYC 9755, Intel Xeon).", "r²SCAN relaxations of forms, paths and saddles in the DFT code, 41 runs (292 to 294 atoms): 13 to 333 s each on one H100.", "r²SCAN single point, with a search for lower electronic states, in the DFT code, 21 runs (107 to 294 atoms): 36 to 133 s each on one H100.", "PBEsol stresses of the perfect crystal, for its lattice, in the DFT code (1 atoms): 6 s on 16 vCPUs (AMD EPYC).", "PBEsol single point, with a search for lower electronic states, in the DFT code, 9 runs (107 to 294 atoms): 23 to 54 s each on one H100.", "RPBE stresses of the perfect crystal, for its lattice, in the DFT code (1 atoms): 5 s on 16 vCPUs (AMD EPYC).", "RPBE single point, with a search for lower electronic states, in the DFT code, 9 runs (107 to 294 atoms): 24 to 67 s each on one H100.", "r²SCAN single point, with a search for lower electronic states, in the DFT code (293 atoms): 112 s on one H200.", "PBEsol single point, with a search for lower electronic states, in the DFT code, 2 runs (108 to 293 atoms): 21 to 47 s each on one H200.", "RPBE single point, with a search for lower electronic states, in the DFT code, 2 runs (108 to 293 atoms): 22 to 56 s each on one H200.", "r²SCAN relaxations of forms, paths and saddles in the DFT code, 5 runs (107 to 108 atoms): 353 to 595 s each on 8 vCPUs (AMD EPYC 9755)."]}